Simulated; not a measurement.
{"formula": "SrAuGa", "space_group": "P6_3/mmc", "property": "relaxed structure and formation energy", "method": {"name": "r²SCAN", "program": "our DFT code", "known_error": "On alloys and other crystals with few anions or none in our tests, it missed measured formation enthalpies by 0.05 eV per atom and volumes by 1.5% on average. Its competing phases and elements may have used any of our builds. Put on one zero, their energies agreed within 0.13 meV per atom in nine of ten, but about one magnetic run in fifty ended in another state."}, "notes": ["A learned potential took the relaxation's first steps, and DFT finished it. No distortion of lower symmetry was looked for, except any that an order of spins or orbitals brings, so the crystal may be unstable against one.", "The values with spin–orbit coupling rest on a further run, with no atom moved. All the others leave it out. In our tests on six compounds, our DFT code and VASP differed by 0.01 eV per atom on average in the coupling's effect on the formation energy.", "The hull is built from a list of measured and predicted phases of these elements, in the same method. Most of those were relaxed by a learned potential and then loosely by DFT, which in a few left the potential's cell as it was.", "In our tests the cohesive energies of 22 transition metals missed by 0.4 eV per atom on average, and a compound carries its elements' errors in proportion.", "The states at the Fermi level are averaged over about 0.1 eV.", "The formation energy is relative to fcc Sr (ferromagnetic in r²SCAN, unlike the real metal; the moments lower that metal by about 8 meV per Sr atom), fcc Au and α-Ga."], "values": {"formation_energy_eV_per_atom": -0.699, "energy_above_hull_meV_per_atom": 27, "cohesive_energy_eV_per_atom": 3.38, "band_gap_eV": 0.0, "states_at_fermi_level_per_eV_per_atom": 0.56, "unenhanced_sommerfeld_coefficient_mJ_per_K2_per_mol_of_atoms": 1.33, "density_g_per_cm3": 7.77, "volume_Å3_per_atom": 25.25, "magnetic_order": "none", "formation_energy_with_spin_orbit_eV_per_atom": -0.714, "band_gap_with_spin_orbit_eV": 0.0, "states_at_fermi_level_with_spin_orbit_per_eV_per_atom": 0.55, "dimensions_of_bonding": 3, "is_polar": false, "nearest_neighbours_Å": {"Au–Ga": 2.61, "Sr–Au": 3.38}, "neighbours": {"Sr": "6 Au at 3.38 Å and 6 Ga at 3.38 Å", "Au": "3 Ga at 2.61 Å and 6 Sr at 3.38 Å", "Ga": "3 Au at 2.61 Å and 6 Sr at 3.38 Å"}, "lowest_mixture_of_other_formulas": [{"formula": "Sr3Au4Ga2", "space_group": "C2/m", "share_of_atoms": 0.75, "formation_energy_eV_per_atom": -0.742, "structure_is_from": "OQMD"}, {"formula": "SrGa2", "space_group": "P6/mmm", "share_of_atoms": 0.25, "formation_energy_eV_per_atom": -0.602, "structure_is_from": "the Materials Project"}], "energy_above_that_mixture_meV_per_atom": 8}, "structure": {"cell": {"a": 4.523, "c": 8.554}, "sites": [["Sr", "2a", 0, 0, 0], ["Au", "2c", "1/3", "2/3", 0.25], ["Ga", "2d", "1/3", "2/3", 0.75]], "relaxed_in": "r²SCAN", "before_relaxation": {"source": "a calculated one from the Alexandria database", "space_group": "P6_3/mmc", "cell": {"a": 4.571, "c": 8.594}, "sites": [["Sr", "2a", 0, 0, 0], ["Au", "2c", "1/3", "2/3", 0.25], ["Ga", "2d", "1/3", "2/3", 0.75]]}}, "notes_on_the_results": {"notes": ["The crystal lies 27 meV per atom above another structure of this formula, one from OQMD in space group Imm2. That structure has a formation energy of −0.726 eV per atom and 23.8 Å³ per atom, and is listed with 6 atoms in its primitive cell. On its own mesh of k-points, that structure's gap is zero in r²SCAN.", "No lower state came from starting with parallel or opposed spins."]}, "run_times": {"relaxation_and_ground_state": ["The learned potential PET-MAD, first guess at the structure, which DFT may not use (6 atoms): 16 s on 4 vCPUs (Intel Xeon).", "Our DFT code, r²SCAN single point, 10 runs: from 4 s (6 atoms, 256 k-points, light settings) to 44 s (12 atoms, 128 k-points, spin-polarised, light settings) on 4 vCPUs (Intel Xeon), summing to 2.6 min.", "Our DFT code, r²SCAN relaxation (6 atoms, 405 k-points, 6 steps): 18 s on 4 vCPUs (Intel Xeon).", "Our DFT code, r²SCAN single point with band energies (6 atoms, 405 k-points, bands at 147 k-points): 19 s on 4 vCPUs (Intel Xeon).", "Our DFT code, r²SCAN single point with density of states (6 atoms, 196 k-points, 1,568-point k-mesh for the density of states): 9 s on 4 vCPUs (Intel Xeon).", "Our DFT code, r²SCAN+SOC single point with density of states (6 atoms, 196 k-points, 1,568-point k-mesh for the density of states): 19 s on 16 vCPUs (Intel Xeon).", "Together these used 20 vCPU-minutes."]}}